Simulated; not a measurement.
{"formula": "Sb", "space_group": "R-3m", "property": "relaxed structure and ground state", "method": {"name": "SCAN", "program": "VASP 6.6.1", "in_general": "The crystal is relaxed with density functional theory in VASP, a plane-wave PAW code, using SCAN, a meta-GGA functional, with spin. DFT starts from a learned potential's guess (PET-MAD or PET-OMat) where that lies near the starting structure, and from the starting structure too where the guess goes far. A few collinear magnetic orders are tried wherever a moment survives, and the relaxation keeps the starting symmetry unless such an order lowers it. All this is at 0 K, for perfectly ordered crystals, without zero-point energy, spin–orbit coupling, a Hubbard U or long-range dispersion forces. VASP gives the energies, forces and stresses, and our own optimiser moves the atoms and the cell, with the stress corrected for the finite cutoff."}, "values": {"volume_Å3_per_atom": 29.64, "density_g_per_cm3": 6.82, "formation_energy_eV_per_atom": 0.0, "band_gap_eV": 0.0, "magnetic_order": "none"}, "structure": {"cell": {"a": 4.341, "c": 10.896}, "sites": [["Sb", "6c", 0, 0, 0.2388]], "relaxed_in": "SCAN", "starting_structure": "a measured one from the Crystallography Open Database", "before_relaxation": {"space_group": "R-3m", "cell": {"a": 4.308, "c": 11.274}, "sites": [["Sb", "6c", 0, 0, 0.2335]]}}, "measured": ["Measured at 299 K: a = 4.308 Å and c = 11.274 Å (Schiferl and Barrett, Journal of Applied Crystallography, 1969; COD 9009655). The relaxed volume is 1.9% smaller. In the measured cell, the relaxed fractional coordinates put every atom within 0.06 Å of its measured place."], "notes_on_the_results": {"notes": ["Relaxed Sb: space group R-3m, 2 atoms in the primitive cell, 29.64 Å³ per atom, 6.82 g/cm³", "Neighbours: Sb has 6 Sb (3 at 2.96 and 3 at 3.24 Å) [octahedron, angles 84 to 94°].", "Formation energy: 0.000 eV per atom, from rhombohedral Sb (space group R-3m).", "Magnetism: no moments survive from a start with parallel spins.", "Band gap (SCAN): none, as the valence and conduction bands overlap, by at least 0.43 eV. The density of states at the Fermi level, averaged over about 0.1 eV, is 0.14 per eV per atom."]}, "run_times": {"this_calculation": ["VASP, SCAN single point (2 atoms, 108 k-points, spin-polarised, light settings): 51 s on 4 vCPUs (AMD EPYC).", "The learned potential PET-OMat, finite-difference Hessian to precondition DFT's relaxation, 3 runs (2 atoms): 9 to 10 s each on 4 vCPUs, summing to 29 s.", "VASP, SCAN relaxation, 2 runs (2 atoms): 4.9 min (162 k-points, 7 steps) and 6.1 min (9×9×9 k-mesh, 5 steps) on 4 vCPUs (AMD EPYC).", "VASP, SCAN relaxation (2 atoms, 12×12×12 k-mesh, 4 steps): 2.6 min on 16 vCPUs (Intel Xeon).", "VASP, SCAN single point with band energies, 2 runs (2 atoms, 9×9×9 k-mesh): 2.4 min (bands at 26 k-points) and 13 min (bands at 959 k-points) on 4 vCPUs (AMD EPYC).", "Together these used 2.6 vCPU-hours."]}}